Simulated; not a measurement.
{"formula": "BaScMgBi2", "space_group": "I-4m2", "property": "orbital make-up of the electronic states", "method": {"name": "r²SCAN+rVV10, with Löwdin's projections of the states", "program": "our DFT code", "known_error": "In our tests on 61 crystals, our DFT code and VASP agreed within 0.05 eV on a centre and 1 point on a share nine times in ten, but another choice of orbitals often changes a share by 10 to 60% of itself, and typically moves a centre by 0.1 eV, or by 0.3 for an early metal's d and 0.7 for a metal's p."}, "notes": ["Our DFT code projects the states on free atoms' orbitals, made orthogonal by Löwdin's method, and our own script averages over energy, so counts and shares are approximate.", "A shell's centre is the mean energy of the middle 80% of its filled states, over all its element's atoms, and its marks are the means around their 10% and 90% points. Its count includes its share of the bonds, so a formally empty shell has one too.", "Energies are from the Fermi level, and states are counted down to −17 eV. A shell may have gaps between its marks, so its centre is a mean and needn't be a level. Weight in a distant band can pull a mark far out, and the centre too.", "Densities of states are of both spins, and are converged to about 5%, except beside narrow peaks and in dips. Those at the Fermi level are averaged over about 0.1 eV, so beside a steep edge they take in its tail.", "The rest of the states lies in shells that aren't named, such as most elements' outer s, or in no orbital, as between the atoms. Most metals' empty p shells aren't projected on, so their neighbours' counts and shares take in part of that weight.", "The empty d shell of Ba is projected on for the shares, and not for the counts.", "The d shells of Ba and Sc are wide enough to take in part of the neighbours' states, so their weight in the filled states and at the Fermi level can be too high.", "These states are calculated without spin–orbit coupling, which would split Ba 5p and Bi 6p."], "caution": "The crystal's structure or ground state is in some doubt; see the notes after the results.", "structure": {"cell": {"a": 4.642, "c": 14.833}, "sites": [["Ba", "2a", 0, 0, 0], ["Sc", "2c", 0, 0.5, 0.25], ["Mg", "2d", 0, 0.5, 0.75], ["Bi", "4e", 0, 0, 0.3738]], "relaxed_in": "r²SCAN+rVV10", "starting_structure": "a calculated one from the Alexandria database"}, "values": {"filled_shells": {"Ba 5p": {"electrons_per_atom": 6.0, "centre_eV": -14.83, "lower_mark_eV": -15.0, "upper_mark_eV": -14.7}, "Sc 3d": {"electrons_per_atom": 1.9, "centre_eV": -1.99, "lower_mark_eV": -5.4, "upper_mark_eV": -0.2}, "Bi 6s": {"electrons_per_atom": 1.8, "centre_eV": -11.43, "lower_mark_eV": -11.8, "upper_mark_eV": -9.7}, "Bi 6p": {"electrons_per_atom": 4.4, "centre_eV": -2.93, "lower_mark_eV": -4.5, "upper_mark_eV": -1.8}}, "states_at_the_fermi_level_per_eV_per_atom": 0.49, "mean_states_per_eV_per_atom_in_ranges_from_the_fermi_level": {"−1.5 to 0 eV": 0.17, "−0.3 to 0 eV": 0.39, "0 to 0.3 eV": 0.74, "0 to 1.5 eV": 1.02}, "shares_at_the_fermi_level_percent": {"Sc 3d": 44, "Ba 5d": 32, "Bi 6p": 8, "Bi 6s": 1, "the rest": 15}, "states_at_the_fermi_level_per_eV_per_atom_of_its_element": {"Ba 5d": 0.79, "Sc 3d": 1.08, "Bi 6s": 0.007, "Bi 6p": 0.096}}, "ground_state": {"method": "r²SCAN+rVV10", "program": "our DFT code", "energy_above_hull_meV_per_atom": 67, "magnetic_order": "antiferromagnetic", "kind_of_order_is_decided_in_this_method": false}, "notes_on_the_results": {"notes": ["Within 1.5 eV of the Fermi level the density of states, per eV and atom and averaged over about 0.1 eV, is highest (1.41) at +1.15 eV. Unaveraged, it is under 0.002, as in a gap or a very light band, from about −1.14 to −0.84 eV.", "The remaining notes are on the crystal's structure and ground state.", "The magnetic order is undecided, since the lowest states are too close to rank with confidence. DFT often gives a metal weak moments that the real one lacks, so this one's may not be real.", "In its magnetic order, a distortion shifts atoms by up to 0.05 Å, which is averaged out in the structure that is given."]}, "run_times": {"this_property": ["Our DFT code, r²SCAN+rVV10 single point with density of states, 2 runs (20 atoms, 8×8×8 k-mesh, 15×15×15 k-mesh for the density of states, spin-polarised): 1.8 h each on 16 vCPUs (Intel Xeon).", "Of these, the runs added for the analysis of the shells (methods run: r²SCAN+rVV10) used 29 vCPU-hours.", "Of these, the runs added for the analysis of the Fermi level (methods run: r²SCAN+rVV10) used 28 vCPU-hours.", "A calculation may also rest on runs that weren't added for it."]}}